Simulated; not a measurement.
{"formula": "Li2Ce2As2O", "space_group": "I4/mmm", "property": "magnetic ground state among collinear orders", "method": {"name": "r²SCAN", "program": "dft", "known_error": "On compounds of Ce, Yb and the actinides in our tests, it told rightly whether a magnet has a net moment or is an antiferromagnet in 29 of 41, and gave moments to 30 of 43 that have no magnetic order. Its competing phases and elements may have used any of our builds. Put on one zero, their energies agreed within 0.13 meV per atom in nine of ten, but about one magnetic run in fifty ended in another state."}, "notes": ["The moments are spins alone, and a site's is that within a sphere whose radius is about 0.4 of its atom's shortest bond.", "The polarisation is averaged over about 0.1 eV.", "r²SCAN leaves the 4f electron of trivalent Ce at the Fermi level, which can make an insulator a metal. A partly filled 4f shell has several states in r²SCAN, and a calculation can end in one that is up to 0.1 eV per atom above the lowest.", "r²SCAN can give a metal moments that are too large, or that the real one lacks, and can choose the wrong order.", "The moment on Ce is the spin alone, without the orbital moment, which opposes the spin and is usually larger."], "caution": "Some of these results are doubtful; see the notes after them.", "structure": {"cell": {"a": 4.27, "c": 15.259}, "sites": [["Li", "4c", 0, 0.5, 0], ["Ce", "4e", 0, 0, 0.1526], ["As", "4e", 0, 0, 0.3614], ["O", "2a", 0, 0, 0]], "relaxed_in": "r²SCAN", "starting_structure": "a calculated one from the Alexandria database"}, "values": {"magnetic_order": "ferromagnetic", "kind_of_order_is_decided_in_this_method": false, "net_moment_μB_per_formula_unit": 1.94, "magnetisation_T": 0.16, "site_moments_μB": {"Ce": 0.87, "As": -0.03}, "spin_polarisation_at_fermi_level_percent": 93, "list_of_orders": [{"order": "parallel spins", "energy_meV_per_magnetic_atom": 0}, {"order": "spins opposed in none of the Ce–Ce pairs at 4.24 Å, none at 4.27 Å and all at 4.66 Å", "energy_meV_per_magnetic_atom": 0.2}, {"order": "spins opposed in all of the Ce–Ce pairs at 4.24 Å, none at 4.27 Å and all at 4.66 Å", "energy_meV_per_magnetic_atom": 3.5}, {"order": "spins opposed in half of the Ce–Ce pairs at 4.24 Å, half at 4.27 Å and all at 4.66 Å", "energy_meV_per_magnetic_atom": 5.1}]}, "ground_state": {"method": "r²SCAN", "program": "dft", "energy_above_hull_meV_per_atom": 30}, "notes_on_the_results": {"notes": ["By their coarse meshes of k-points, the list's energies can be several meV off.", "The magnetic order is undecided, since the lowest states are too close to rank with confidence. One of them has opposed spins and no net moment, and the values are for another. The pairs that O bridges at over 140° are Ce–O–Ce at 4.66 Å (180°).", "This is the lowest state found from nine collinear starts. The list's distances and energies, per Ce, are from rougher runs with fewer k-points, on the structure relaxed from parallel spins. With the full k-points, and relaxed only where that promised a gain, the best other state lies 0.1 meV per Ce higher. The list leaves out further states, from +5.3 up."]}}